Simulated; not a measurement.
{"formula": "GaAl2N3", "space_group": "Cc", "property": "point defect", "of": {"defect": "Al on Ga's site"}, "method": {"name": "r²SCAN supercell at one k-point, searched from several starting structures in PBEsol, corrected for its size, and set against HSE06's band edges", "program": "VASP 6.6.1, with our DFT code for the band edges and the permittivity, and pydefect 0.10.1 for the correction"}, "notes": ["Charges from +2 to −2 were calculated, in a supercell of 96 atoms whose images lie 10.8 Å apart. There, at one mean-value k-point, away from Γ, VASP relaxed 16 defect structures with PBEsol, and then, with r²SCAN, the best at each charge that the defect held. A relaxation stops, often at its first step in the second functional, once it is predicted to gain under 4 meV more in the first or 8 meV in the second, and that gain is counted. One that runs out of steps may have up to 50 meV left. The size correction (after Kumagai and Oba) uses a static permittivity of 8.5 to 8.6 by axis.", "An electron that might trap itself beside it wasn't sought. Only the nearest neighbours are listed, so longer bonds may be left out. HSE06 often makes so wide a gap too narrow, by a few tenths of an eV or, in the widest, by over 2 eV, so levels may lie further from one edge or both than is given, and one just inside the true gap may be missed. The edges' error also passes into the formation energies of charged states, and of those with a shallow or localised carrier.", "The remaining notes are on the crystal's structure and ground state.", "The gap in r²SCAN is typically 20 to 30% too narrow, by our tests."], "caution": "Some of these results are doubtful; see the notes after them.", "structure": {"cell": {"a": 5.403, "b": 9.359, "c": 5.404, "beta": 109.48}, "sites": [["Ga", "4a", 0, 0.0844, 0], ["Al", "4a", 0, 0.2512, 0.4998], ["Al", "4a", 0.4993, 0.0831, 0.4998], ["N", "4a", 0.3692, 0.4123, 0.118], ["N", "4a", 0.3716, 0.245, 0.6281], ["N", "4a", 0.3837, 0.083, 0.1286]], "relaxed_in": "r²SCAN", "starting_structure": "a calculated one from the Alexandria database"}, "values": {"host_band_gap_eV": 4.57, "stable_charges": [0], "transition_levels": [], "formation_energy_with_fermi_level_at_valence_band_top_eV": {"0": -0.01}, "formation_energy_with_fermi_level_in_mid_gap_eV": -0.01, "growth_for_these_energies": {"favours_the_defect": "most", "chemical_potentials_from_elements_at_0_K_eV": {"Al": -1.96, "Ga": 0.0}, "in_equilibrium_with": ["the phases into which the crystal would decompose, in its place", "solid AlN from the Materials Project", "solid GaN from the Materials Project"]}}, "ground_state": {"method": "r²SCAN", "program": "our DFT code", "energy_above_hull_meV_per_atom": 18, "magnetic_order": "none"}, "notes_on_the_results": {"notes": ["Aligned by the mean electrostatic potential, HSE06's valence-band top lies 0.64 eV below r²SCAN's, and its conduction-band bottom 0.06 eV above r²SCAN's, whose gap is 3.87 eV with the supercell's settings. Unless it is said below, a deep level stays put while those edges move, so its depth changes by that edge's shift.", "The defect is neutral at every Fermi level, with no level in the gap.", "At a charge of 0, it has 4 N at 1.90 Å, where Ga had 4 N at 1.95 Å.", "These energies put the crystal 18 meV per atom above its competing phases of other formulas, which is within the functional's error, so it is taken as level with them, which narrows the chemical potentials' range or fixes them.", "With the Fermi level at the valence-band top, the formation energy is 1.73 eV at a charge of +2. By these runs that charge is never stable, and in a larger cell the defect may not keep it.", "N₂ is taken as no richer than at 1000 K and 1 bar, and all else is at 0 K. When neutral it costs about nothing, so it mixes freely with the host.", "The remaining notes are on the crystal's structure and ground state.", "Another structure of this formula, one from the Materials Project in space group Cm, lies 12 meV per atom below the crystal."], "on_the_method": {"known_error": "This sort of defect wasn't checked systematically, but donors' levels deeper than 0.1 eV were 0.4 eV from measured ones on average, and anion vacancies' 0.6 eV; formation energies were 0.5 eV off for Schottky and Frenkel pairs, nearly all in halides, and a like calculation of neutral oxygen vacancies was 0.8 eV off."}}, "run_times": {"this_property": ["Our DFT code, r²SCAN single point (12 atoms, 80 k-points): 8 s on 4 vCPUs (AMD EPYC).", "Our DFT code, HSE06 single point with band energies (12 atoms, 36 k-points, bands at 1 k-point): 21 s on 16 vCPUs (AMD EPYC).", "Our DFT code, r²SCAN single point with band energies (12 atoms, 135 k-points, bands at 4 k-points): 12 s on 4 vCPUs (AMD EPYC).", "Our DFT code, r²SCAN DFPT Γ-point phonons, permittivity and Born charges with their ground state (12 atoms, 80 k-points, further k-points of its own for the field's response): 26 s on 16 vCPUs (AMD EPYC).", "pydefect, finite-size charge corrections, 16 runs: 2 to 3 s each on 4 vCPUs (AMD EPYC), summing to 42 s.", "Its runs, timed or not, include those on the perfect crystal, and any on an element, but not those behind its hull of competing phases."]}}